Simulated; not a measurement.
{"film": "amorphous InGaZnO₄", "defect": "one added H", "method": "Plane-wave PAW DFT in VASP 6.6.1, with the potentials In_d, Ga_d_GW, Zn, O and H, at 450 eV, in a periodic amorphous cell of about 72 metal atoms, made self-consistent at the one k-point (¼, ¼, ¼). Each run begins with a rough one in PBEsol, which in a charged cell gives a BRMIX warning, as it starts from neutral atoms. Every run is a single point at a structure that r²SCAN relaxed in our DFT code, in a cell that a learned potential had quenched. A defect's structure is a minimum from a search about one site. It needn't be the lowest there, nor its charge the stable one. The cell has one defect for about 100 O, and a uniform background cancels any charge. Its O are matched to the perfect film's by the least movement, which also names any vacant site, and a distance from the defect is from the nearest of that site and its H. The O K edge is the absorption of X-rays by one O's 1s electron, in the dipole approximation, as the mean of three polarisations. The cell is made self-consistent, without spin, with a whole 1s electron or half of one taken from that O and from the cell, in the meta-GGA r²SCAN or LAK. With that density held, the empty levels are found at four special k-points. A line's energy is its level, plus the cost in total energy of the whole hole in the same functional, plus one constant for each method, which puts crystalline ZnO's highest peak at 537.6 eV, the median of seven published spectra, which span 1.1 eV. Lines are Gaussians, 1 eV wide at half height, and there are no vibrations or excitations of a second electron. Everything is for 528 to 548 eV. The edge is where the cross-section first reaches 0.25 Mb, the mean energy is weighted by it, and a peak is a maximum that stands out by 3% of the highest. An initial-state shift is the depth of r²SCAN's 1s level with no hole, less the mean in the perfect cell. For that, the levels of the half of the atoms that lie furthest from the defect are aligned with the perfect cell's. The O is the hydroxyl's, or at a vacancy the one within 4 Å whose level the vacancy changes most, up or down. It's compared with the O at the same site of the perfect film. A film's spectrum would be the mean over all its O. The initial-state shifts aren't corrected for the charged defect's periodic images or background. In, Ga and Zn count as bonded to O within 2.65, 2.35 and 2.5 Å, and to H within 2.45, 2.2 and 2.25, and H to O within 1.3.", "film's_making": "The film is modelled by 8 cubic, periodic and stoichiometric cells of 168 atoms, with no surface and no hydrogen of their own. A learned potential cooled each from a melt, at 10 K/ps from 1,900 to 700 K, at no pressure. r²SCAN relaxed the cells to zero pressure, though a cube keeps a shear stress of about 1 GPa, and aged them: it put a vacancy (neutral, and +2) or a proton at each O, or a hydride beside each metal atom, relaxed, undid that and relaxed again, and kept any form that was over 0.04 eV lower with no O–O or metal–metal bond. A wider search can still find lower ones. A sputtered or ALD film isn't made so, and its structure may differ.", "known_errors": "At three sites in r²SCAN with a whole hole, a 3×3×3 mesh in place of the four k-points changed the cross-section by 1% on average, and moved the edge and peaks by at most 0.1 eV, though a faint peak can come or go. No larger cell was tried, and no second code has repeated a spectrum.", "lab_check": "Six measured peaks of crystalline β-Ga₂O₃, In₂O₃ and Mg(OH)₂ were compared with our nearest ones. On the scale that we had fixed beforehand, from the highest peaks of ZnO and MgO, r²SCAN's with a whole hole were 1.0 eV off on average, or 30% of the peaks' spacing, which misses our bar of 15%. That matched different peaks of MgO, so after seeing the spectra we set the scale here on ZnO alone. On it the miss is 0.5 eV (15%) with a whole hole in either functional, which is no fresh test. Half a hole does as well on the oxides, but gives no separate first peak in the hydroxide. The heights weren't checked, and we found no measured spectrum of a film like these or of a defect.", "series": "O K edges: added H atoms in amorphous InGaZnO₄", "cell": {"name": "cell 5, site 102", "atoms_with_no_defect": "In24 Ga24 Zn24 O96", "side_Å": 12.84, "film's_density_g/cm³": 5.84}, "charge": "+1", "hydrogen_is": "a hydroxyl", "atoms_within_4_Å_of_the_defect_or_described_below,_by_their_numbers_in_this_cell,_xyz_in_Å": "H 168: 0.00 0.00 0.00; O 142: 0.97 0.02 0.23; O 101: -1.63 -0.52 -0.28; Ga 36: 1.65 -1.61 -0.41; O 98: -0.24 1.77 -1.81; In 10: 1.18 0.93 2.11; Ga 38: -2.00 -0.74 1.48; O 95: -0.95 0.49 2.40; O 110: 0.92 -0.95 -2.27; Zn 68: -2.01 0.90 -1.55; Ga 33: 1.17 0.89 -2.55; In 0: -1.14 -2.05 -1.78; O 117: 0.37 -2.97 -0.52; Zn 52: 0.31 3.03 -0.47; O 111: -1.21 -2.46 1.80; O 91: 1.75 2.66 0.89; O 102: -1.29 3.10 0.67; O 90: 2.29 -2.24 1.33; O 160: -2.04 -0.58 -3.03; O 144: 1.14 -0.80 3.44; Zn 50: 3.26 1.89 -0.19; O 167: 2.91 1.21 -2.08; O 139: 3.42 -1.51 -0.99; Ga 44: -1.67 2.49 2.53", "O": "atom 142", "is": "a hydroxyl's O", "neighbours_(and_how_many_O_each_metal_has)": "Ga at 1.87 Å (5 O), In at 2.10 Å (6 O); H at 0.995 Å", "from_the_defect_Å": 1.0, "in_the_perfect_film": "Ga at 1.82 Å (5 O), In at 2.03 Å (6 O), Zn at 2.25 Å (5 O)", "moved_from_there_Å": 0.58, "initial-state_shift_in_r²SCAN_eV": 0.85, "of_which_the_change_from_the_perfect_film_eV": 1.43, "absorption_in_the_perfect_film": {"cross-section_in_Mb_at_every_0.5_eV_from_528_eV": {"r²SCAN, whole hole": "0.00 0.00 0.00 0.00 0.01 0.05 0.12 0.27 0.42 0.51 0.60 0.82 1.07 0.99 0.77 0.64 0.58 0.60 0.61 0.59 0.62 0.68 0.72 0.69 0.66 0.60 0.54 0.54 0.53 0.45 0.34 0.31 0.33 0.33 0.31 0.32 0.33 0.34 0.37 0.40 0.40", "r²SCAN, half a hole": "0.00 0.00 0.00 0.01 0.03 0.07 0.15 0.25 0.39 0.52 0.63 0.84 1.04 1.04 0.87 0.73 0.69 0.72 0.70 0.68 0.74 0.84 0.83 0.82 0.82 0.75 0.72 0.72 0.70 0.54 0.42 0.41 0.39 0.37 0.37 0.37 0.37 0.40 0.42 0.43 0.42", "LAK, whole hole": "0.00 0.00 0.00 0.00 0.02 0.06 0.14 0.28 0.41 0.49 0.58 0.85 1.09 0.94 0.72 0.62 0.57 0.58 0.58 0.56 0.59 0.65 0.69 0.66 0.64 0.59 0.52 0.52 0.51 0.45 0.35 0.31 0.33 0.32 0.31 0.32 0.32 0.33 0.36 0.39 0.39"}, "peaks_in_eV_(and_Mb)": {"r²SCAN, whole hole": "534.1 (1.09), 539.0 (0.72)", "r²SCAN, half a hole": "534.2 (1.06), 538.7 (0.85)", "LAK, whole hole": "534.0 (1.09), 539.0 (0.69)"}, "edge_eV": {"r²SCAN, whole hole": 531.45, "r²SCAN, half a hole": 531.5, "LAK, whole hole": 531.41}, "mean_energy_eV": {"r²SCAN, whole hole": 538.54, "r²SCAN, half a hole": 538.74, "LAK, whole hole": 538.52}}, "absorption_with_the_defect": {"cross-section_in_Mb_at_every_0.5_eV_from_528_eV": {"r²SCAN, whole hole": "0.00 0.00 0.00 0.00 0.00 0.00 0.00 0.00 0.00 0.02 0.06 0.17 0.29 0.36 0.46 0.70 0.90 0.91 0.95 1.12 1.39 1.53 1.41 1.17 1.01 0.87 0.78 0.67 0.56 0.48 0.42 0.36 0.31 0.29 0.27 0.26 0.26 0.26 0.30 0.34 0.33", "r²SCAN, half a hole": "0.00 0.00 0.00 0.00 0.00 0.00 0.00 0.00 0.01 0.04 0.09 0.18 0.27 0.36 0.43 0.55 0.63 0.65 0.67 0.71 0.84 1.10 1.29 1.38 1.40 1.41 1.37 1.22 1.04 0.87 0.68 0.51 0.44 0.40 0.36 0.32 0.30 0.32 0.37 0.39 0.37", "LAK, whole hole": "0.00 0.00 0.00 0.00 0.00 0.00 0.00 0.00 0.00 0.01 0.05 0.14 0.26 0.33 0.42 0.63 0.90 0.94 0.98 1.13 1.38 1.50 1.40 1.15 0.96 0.82 0.75 0.67 0.56 0.48 0.42 0.37 0.32 0.29 0.28 0.27 0.26 0.26 0.28 0.32 0.33"}, "peaks_in_eV_(and_Mb)": {"r²SCAN, whole hole": "538.5 (1.53)", "r²SCAN, half a hole": "540.5 (1.41)", "LAK, whole hole": "538.5 (1.50)"}, "edge_eV": {"r²SCAN, whole hole": 533.81, "r²SCAN, half a hole": 533.89, "LAK, whole hole": 533.94}, "mean_energy_eV": {"r²SCAN, whole hole": 539.55, "r²SCAN, half a hole": 540.28, "LAK, whole hole": 539.58}}, "change_from_the_perfect_film_eV": {"edge": {"r²SCAN, whole hole": 2.35, "r²SCAN, half a hole": 2.39, "LAK, whole hole": 2.53}, "mean energy": {"r²SCAN, whole hole": 1.01, "r²SCAN, half a hole": 1.54, "LAK, whole hole": 1.06}}, "run_times": ["r²SCAN ground state, with core levels and field gradients, in VASP, 2 runs (168 to 169 atoms): 502 to 836 s each on 16 vCPUs (AMD EPYC).", "r²SCAN single point with a core hole, and its absorption at that density, in VASP, 2 runs (168 to 169 atoms): 1,918 to 2,205 s each on 16 vCPUs (AMD EPYC, Intel Xeon).", "r²SCAN single point with half a core hole, and its absorption at that density, in VASP, 2 runs (168 to 169 atoms): 1,740 to 1,859 s each on 16 vCPUs (AMD EPYC, Intel Xeon).", "LAK single point with a core hole, and its absorption at that density, in VASP, 2 runs (168 to 169 atoms): 2,287 to 2,363 s each on 16 vCPUs (AMD EPYC).", "LAK ground state, with core levels and field gradients, in VASP, 2 runs (168 to 169 atoms): 606 to 1,038 s each on 16 vCPUs (AMD EPYC)."]}